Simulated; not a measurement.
{"formula": "VMoCr2", "space_group": "Fm-3m", "property": "magnetocrystalline anisotropy and orbital moments", "method": {"name": "r²SCAN with spin–orbit coupling, by second variation with a local stand-in for r²SCAN's exchange–correlation kernel in the spins' response", "program": "dft", "known_error": "We haven't tested its orbital moments against measurements."}, "notes": ["In the calculated order, spins are opposed in all of the Cr–V pairs at 2.58 Å and in none of the Cr–Cr pairs at 2.98 Å. The real crystal's pattern can be another.", "Orbital moments are means over a site's atoms, within atomic spheres, in second variation, and positive where parallel to the atom's spin.", "The finest k-mesh has 729 points, with 42 empty bands and a smearing of 0.1 eV.", "The remaining notes are on the crystal's structure and ground state.", "r²SCAN puts the magnetic metals Cr, Fe and Co too low in energy beside many of their compounds, so one that has been made can seem unstable, most of all where that element is among its competing phases.", "r²SCAN can give a metal moments that are too large, or that the real one lacks, and can choose the wrong order."], "structure": {"cell": {"a": 5.959}, "sites": [["V", "4a", 0, 0, 0], ["Mo", "4b", 0.5, 0.5, 0.5], ["Cr", "8c", 0.25, 0.25, 0.25]], "relaxed_in": "r²SCAN", "starting_structure": "a calculated one from the Alexandria database"}, "values": {"anisotropy_constant_MJ_per_m3": null, "spin_magnetisation_T": 0.13, "orbital_moments_μB": {"spins along a": {"V": -0.022, "Mo": -0.012, "Cr": -0.009}}}, "ground_state": {"method": "r²SCAN", "program": "dft", "energy_above_hull_meV_per_atom": 115, "magnetic_order": "ferrimagnetic"}, "notes_on_the_results": {"notes": ["Spin–orbit coupling is added to the collinear state by second variation. In r²SCAN the spin moments within atomic spheres are V −1.25, Mo −0.59, Cr 1.33 μB.", "The crystal and its order are cubic, so to second order in the coupling no direction is favoured. The fourth-order constant that is left isn't calculated. In a metal it is usually some hundredths of a MJ/m³, but can be much more where an atom has a large orbital moment."]}, "run_times": {"this_property": ["r²SCAN single point with force-theorem magnetic anisotropy (4 atoms, 9×9×9 k-mesh, spin-polarised): 17 s on 4 vCPUs (AMD EPYC)."]}}